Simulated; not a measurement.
{"formula": "K2ZnSn2Se6", "space_group": "P4/ncc", "property": "the gap and the moments in a hybrid functional", "method": {"name": "a hybrid functional, starting from the crystal as relaxed in r²SCAN+rVV10", "program": "dft", "settings": {"hybrid": "r2SCANh"}, "run_in": "r²SCANh", "as_run": ["The DFT code calculated the crystal as relaxed in r²SCAN+rVV10, with no atom moved, in r²SCANh, which has 10% exact exchange at every range, with the rest of exchange and correlation from r²SCAN."], "in_general": "Bands and any moments are made self-consistent in the hybrid from the ground state's magnetic order, with atoms held and without spin–orbit coupling. The less a crystal screens, the more exact exchange it needs. In our tests against 125 nonmagnetic solids' measured gaps, HSE06 was mostly nearer where PBE0 gave under 5 eV, which averaged 0.5 too wide. PBE0 was nearer above. Beyond 6.5 eV both fell short. The DFT code gives the levels and the moments, and our own scripts find the band edges among them."}, "notes": ["The DFT code calculated the crystal as relaxed in r²SCAN+rVV10, with no atom moved, in r²SCANh, which has 10% exact exchange at every range, with the rest of exchange and correlation from r²SCAN."], "values": {"band_gap_by_r²SCANh_in_eV": 2.48}, "structure": {"origin_choice": 2, "cell": {"a": 8.144, "c": 19.582}, "sites": [["K", "4c", 0.25, 0.25, 0.0242], ["K", "4c", 0.25, 0.25, 0.324], ["Zn", "4b", 0.75, 0.25, 0], ["Sn", "8e", 0.75, 0.25, 0.1613], ["Se", "8f", 0.0838, 0.9162, 0.25], ["Se", "16g", 0.0701, 0.5924, 0.0806]], "relaxed_in": "r²SCAN+rVV10", "starting_structure": "a measured one from the Crystallography Open Database"}, "notes_on_the_results": {"notes": ["Band gap (r²SCANh): 2.48 eV, indirect, from a point near k = (0.23, 0.23, 0) to Γ. At their nearest, the two edges' k-points lie 0.25 Å⁻¹ apart. The least direct gap is 2.54 eV, at Γ. r²SCAN+rVV10's own gap is 1.88 eV, and its least direct gap is 1.94 eV. Here k is in the reciprocal axes of the conventional cell."]}, "run_times": {"this_calculation": ["r²SCANh single point with band energies (44 atoms, 4 k-points, bands at 5 k-points): 2.1 min on 32 vCPUs (Intel Xeon)."]}}